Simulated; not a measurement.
{"formula": "CaZrO3", "space_group": "Cmcm", "property": "relaxed structure and formation energy", "method": {"name": "r²SCAN", "program": "dft", "known_error": "On oxides and halides in our tests, it missed measured formation enthalpies by 0.07 eV per atom and volumes by 1% on average. Its competing phases and elements may have used one too. Put on one zero, their energies agreed within 0.13 meV per atom in nine of ten, but about one magnetic run in fifty ended in another state."}, "notes": ["A learned potential took the relaxation's first steps, and DFT finished it. No distortion of lower symmetry was looked for, except any that an order of spins or orbitals brings, so the crystal may be unstable against one.", "The hull is built from a list of measured and predicted phases of these elements, in the same method. Most of those were relaxed by a learned potential and then loosely by DFT, which in a few left the potential's cell as it was.", "In our tests the cohesive energies of 22 transition metals missed by 0.4 eV per atom on average, and a compound carries its elements' errors in proportion.", "A label such as Ca1 counts that element's sites, in the structure's order.", "The formation energy is relative to fcc Ca, ω-Zr (lower in r²SCAN than its usual form) and O₂ molecules.", "The gap in r²SCAN is typically 20 to 30% too narrow, by our tests."], "values": {"formation_energy_eV_per_atom": -3.56, "energy_above_hull_meV_per_atom": 35, "cohesive_energy_eV_per_atom": 6.82, "band_gap_eV": 4.17, "gap_is_direct": true, "least_direct_gap_eV": 4.17, "density_g_per_cm3": 4.55, "volume_Å3_per_atom": 13.09, "magnetic_order": "none", "dimensions_of_bonding": 3, "is_polar": false, "nearest_neighbours_Å": {"Zr–O": 2.08, "Ca–O": 2.31}, "neighbours": {"Ca1": "10 O (6 at 2.50, 2 at 3.05 and 2 at 3.23 Å) [2 more O at 3.45 Å]", "Ca2": "6 O (2 at 2.31, 2 at 2.35 and 2 at 2.81 Å) [4 more O at 3.25 Å]", "Zr": "6 O (2 at 2.08, 2 at 2.09 and 2 at 2.11 Å) [ZrO₆ octahedron]", "O1": "2 Zr at 2.09 Å (151° apart) and 2 Ca at 2.50 Å", "O2": "2 Zr at 2.11 Å and 3 Ca (1 at 2.31, 1 at 2.81 and 1 at 3.05 Å)", "O3": "2 Zr at 2.08 Å (152° apart) and 3 Ca (1 at 2.35, 1 at 2.50 and 1 at 3.23 Å)"}, "shortest_distances_of_other_pairs_Å": {"Ca–Zr": 3.4, "Ca–Ca": 3.8}, "lowest_mixture_of_other_formulas": [{"formula": "Ca2ZrO4", "space_group": "Pbam", "share_of_atoms": 0.583, "formation_energy_eV_per_atom": -3.494, "structure_is_by_analogy": true}, {"formula": "Ca2Zr7O16", "space_group": "R-3", "share_of_atoms": 0.417, "formation_energy_eV_per_atom": -3.687, "structure_is_by_analogy": true}], "energy_above_that_mixture_meV_per_atom": 14}, "measured": ["Measured on CaZrO3 (perovskite type, Pnma): density 4.621 g/cm³ (X-ray cell volume).", "Measured on CaZrO3 (Pnma): formation enthalpy -1766.9 kJ/mol, or -3.6625 eV/atom (298 K).", "Measured on CaZrO3 (Pnma): formation enthalpy -1765.2 kJ/mol (298 K).", "Measured on CaZrO3 (Pnma): formation enthalpy -1767 kJ/mol, or -3.662 eV/atom (298 K, Kubaschewski's thermochemical tables).", "Measured on CaZrO3 (Pm-3m): volume 12.99 Å³/atom (diffraction)."], "structure": {"cell": {"a": 8.02, "b": 8.078, "c": 8.085}, "sites": [["Ca", "4c", 0, 0.0106, 0.25], ["Ca", "4c", 0, 0.4812, 0.25], ["Zr", "8d", 0.25, 0.25, 0], ["O", "8e", 0.1838, 0, 0], ["O", "8f", 0, 0.3112, 0.5529], ["O", "8g", 0.1878, 0.2582, 0.25]], "relaxed_in": "r²SCAN", "before_relaxation": {"source": "a guess, made by putting other elements into another crystal's structure, and relaxing or resizing it with learned potentials", "space_group": "Cmcm", "cell": {"a": 8.018, "b": 8.082, "c": 8.076}, "sites": [["Ca", "4c", 0, 0.0123, 0.25], ["Ca", "4c", 0, 0.4809, 0.25], ["Zr", "8d", 0.25, 0.25, 0], ["O", "8e", 0.1828, 0, 0], ["O", "8f", 0, 0.3126, 0.5519], ["O", "8g", 0.1881, 0.2584, 0.25]]}}, "notes_on_the_results": {"notes": ["Through its 10 O, Ca1 shares faces with 4 Zr, edges with 4 Ca and 4 Zr, and corners with 8 Ca. Through its 6 O, Ca2 shares edges with 4 Ca and 4 Zr, and corners with 4 Ca (Ca–O–Ca 91 to 151°) and 4 Zr. Through its 6 O, Zr shares faces with 2 Ca, edges with 4 Ca, and corners with 2 Ca and 6 Zr (Zr–O–Zr 144 to 152°).", "The crystal lies 35 meV per atom above another structure of this formula, a measured one (COD 1532747) in space group Pnma. That structure has a formation energy of −3.595 eV per atom and 12.9 Å³ per atom, and is listed with 20 atoms in its primitive cell. On its own mesh of k-points, that structure's gap is 4.6 eV in r²SCAN.", "The relaxed crystal is itself among the listed phases, one built by analogy with a form of SrZrO₃.", "No moments survive from a start with parallel spins.", "The band gap is direct, at Γ."]}, "run_times": {"relaxation_and_ground_state": ["The learned potential PET-MAD, first guess at the structure, which DFT may not use (20 atoms): 10 s on 4 vCPUs (AMD EPYC).", "r²SCAN single point, 2 runs (20 atoms): 20 s (32 k-points, spin-polarised) and 26 s (150 k-points) on 4 vCPUs (AMD EPYC).", "r²SCAN relaxation (20 atoms, 32 k-points, 4 steps): 12 s on 4 vCPUs (AMD EPYC).", "r²SCAN single point with band energies (20 atoms, 32 k-points, bands at 58 k-points): 11 s on 16 vCPUs (AMD EPYC).", "r²SCAN single point with band energies (20 atoms, 32 k-points, bands at 4 k-points): 11 s on 4 vCPUs (AMD EPYC).", "Together these used 8.2 vCPU-minutes."]}}